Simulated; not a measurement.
{"formula": "LaCuSn2", "space_group": "Cmcm", "property": "optical response and colour of a metal", "method": {"name": "r²SCAN", "program": "dft", "known_error": "In our tests on 21 metals, its reflectance near 633 nm missed the measured one by 4 percentage points in the median, but by 19 to 28 in copper, TiN and AuAl₂, and in an earlier test by 38 in VN."}, "notes": ["The spectrum is that of independent particles, without local fields or spin–orbit coupling. The free electrons' damping isn't calculated, but taken as 0.1 eV. The transitions between bands are smeared by 0.1 eV, and their lifetimes, which would smooth peaks and dips, are left out.", "A reflectance is a flat surface's at normal incidence, and the colour is that of its mirror reflection in daylight. They and ε are means over polarisations. The film is free-standing and has that mean ε, and the sunlight is AM1.5G. The sphere is far smaller than the wavelength, and a value for a range is a mean over photon energy.", "r²SCAN puts the filled d bands of Cu too high, so any transitions from them begin too low, in a true metal by some tenths of an eV. r²SCAN misplaces the f levels of La, so the transitions from or to them are unreliable.", "The lowest plasmon is taken as the first energy at which ε₁ rises through zero with an ε₂ under 2, or under 5 if that zero is sharp. The strongest peak of energy loss can lie far higher. Over 8 eV ε₁ often grazes zero, so the plasmon can be many eV wide, and another zero could have counted. Its energy hasn't been tested against measurement."], "values": {"unscreened_plasma_energy_of_free_electrons_eV": 3.09, "least_unscreened_plasma_energy_over_polarisations_eV": 2.11, "polarisation_of_plasmon_and_onset": "along c", "lowest_plasmon_eV": 13.04, "interband_onset_eV": null, "reflectance_percent": {"450 nm": 50, "550 nm": 53, "633 nm": 56, "650 nm": 57}, "permittivity_at_633_nm": {"ε1": -2.1, "ε2": 20}, "interband_ε2": {"0.5 eV": 74, "0.75 eV": 46, "1 eV": 33, "1.25 eV": 29, "1.5 eV": 27, "2 eV": 20, "3 eV": 16, "5 eV": 9.3}, "plasmonic_quality_−ε1/ε2_at_633_nm": 0.1, "colour_CIELAB": {"L*": 78, "a*": 0, "b*": 3, "C*": 3}, "sunlight_absorbed_by_an_opaque_piece_percent": 41, "daylight_through_a_10_nm_film_percent": 24, "width_of_hyperbolic_range_eV": 0.0, "absorption_of_a_small_sphere_in_water_um2_per_um3": {"400 to 700 nm": 15, "700 to 1350 nm": 4.8}, "mean_interband_ε2_from_800_to_2500_nm": 38}, "structure": {"cell": {"a": 4.554, "b": 18.783, "c": 4.575}, "sites": [["La", "4c", 0, 0.1061, 0.25], ["Cu", "4c", 0, 0.3224, 0.25], ["Sn", "4c", 0, 0.4562, 0.25], ["Sn", "4c", 0, 0.7501, 0.25]], "relaxed_in": "r²SCAN", "starting_structure": "a calculated one from the Open Quantum Materials Database"}, "ground_state": {"method": "r²SCAN", "program": "dft", "energy_above_hull_meV_per_atom": 2, "magnetic_order": "none"}, "notes_on_the_results": {"notes": ["The free electrons' plasma energy is 3.09 eV (3.4 along a, 2.1 along b and 3.5 along c). The plasmon is given for light polarised along c, where the crystal conducts best. That polarisation's ε₁ first rises through zero at 2.92 eV, but with an ε₂ of 16 that is too damped to count as a plasmon. The lowest zero that is sharp, or has little loss, is the plasmon at 13.04 eV.", "For light polarised along c, the ε₂ of the transitions between bands is already over 1 at 0.3 eV, the lowest energy that is looked at, so no onset is given. A clear window, in which it stays under 1 just above the plasmon, is looked for only where the plasmon lies under 5 eV.", "At 633 nm, by axis, ε is −2.2 + 16i along a, 2.1 + 23i along b and −6.1 + 22i along c. Depending on the polarisation, it reflects 53% along a, 54% along b and 61% along c, a contrast of 8 points.", "The absorption of a small sphere of it in water has no strong, clear peak between 0.5 and 5 eV, but rises to 58 μm² per μm³ by 5 eV. The sphere's plasmon needs ε₁ near −3.5 and a small ε₂.", "From 0.3 eV, the lowest energy that is looked at, to 3.24 eV, ε₁ is negative for one polarisation and positive for another. But to count as hyperbolic it has to be larger in size than ε₂ in both, and no such range is 0.05 eV wide. Within that stretch it comes nearest at 1.02 eV, where ε is −17 + 33i along a, 13 + 27i along b and −6.5 + 39i along c."]}, "run_times": {"this_property": ["r²SCAN single point with independent-particle optics (8 atoms, 320 k-points, 79 empty bands, k·p interpolation between the k-points): 43 min on 4 vCPUs (AMD EPYC)."]}}